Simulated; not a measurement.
{"formula": "TaCr", "space_group": "P6_3/mmc", "property": "plasma frequency and Fermi velocity", "method": {"name": "r²SCAN", "program": "The DFT code and BoltzTraP2 26.3.1", "known_error": "In our tests on 28 metals, its plasma frequencies missed the measured ones by 13% in the median and were mostly too high, most of all in the magnets Fe and FeSn, at 1.7 and 2.6 times the measured."}, "notes": ["BoltzTraP2 interpolated the bands from 684 irreducible k-points. The sums over the Fermi surface are at 300 K, without spin–orbit coupling, averaged over magnetic domains. The plasma frequency is Drude's, unscreened. All electrons are taken to have one mean free path λ, which isn't calculated. Correlations that make electrons heavier are left out.", "These are the figures of the magnetic order that is given, and can change much with that order.", "The remaining notes are on the crystal's structure and ground state.", "r²SCAN puts the magnetic metals Cr, Fe and Co too low in energy beside many of their compounds, so one that has been made can seem unstable, most of all where that element is among its competing phases.", "r²SCAN can give a metal moments that are too large, or that the real one lacks, and can choose the wrong order."], "values": {"plasma_frequency_eV": 2.41, "rms_fermi_velocity_1e5_m_per_s": 2.37, "resistivity_times_mean_free_path_1e-16_ohm_m2": 21.5, "lowest_plasma_frequency_eV": 2.32, "highest_plasma_frequency_eV": 2.46, "resistivity_times_mean_free_path_along_best_axis_1e-16_ohm_m2": 21.5, "resistivity_times_mean_free_path_along_worst_axis_1e-16_ohm_m2": 21.5}, "structure": {"cell": {"a": 5.003, "c": 8.351}, "sites": [["Ta", "2a", 0, 0, 0], ["Ta", "4f", "1/3", "2/3", 0.0636], ["Cr", "6h", 0.825, 0.65, 0.25]], "relaxed_in": "r²SCAN", "starting_structure": "a calculated one from the Open Quantum Materials Database"}, "ground_state": {"method": "r²SCAN", "program": "dft", "energy_above_hull_meV_per_atom": 116, "magnetic_order": "antiferromagnetic"}, "notes_on_the_results": {"notes": ["The plasma frequency is 2.46 eV in the ab plane and 2.32 along c, with a root mean square of 2.41. On their own k-mesh, these sums have 0.60 states per eV and atom at the Fermi level.", "The remaining notes are on the crystal's structure and ground state.", "Another structure of this formula, one from OQMD in space group P6_3/mmc too but with its atoms arranged differently, lies 12 meV per atom below the crystal."]}, "run_times": {"this_property": ["r²SCAN single point with band energies, 12 runs (24 atoms, 300 k-points, spin-polarised): from 89 s (bands at 52 k-points) to 4.8 min (bands at 160 k-points) on 16 vCPUs, summing to 36 min.", "BoltzTraP2, band interpolation and Boltzmann transport, 4 runs (24 atoms, 32 bands): from 5 s (52 irreducible k-points) to 9 s (684 irreducible k-points) on 4 vCPUs (AMD EPYC), summing to 26 s.", "Together these used 9.5 vCPU-hours."]}}